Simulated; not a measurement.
{"formula": "C9H8MgN2O6", "space_group": "Cc", "property": "band gap under pressure", "method": {"name": "r²SCAN+rVV10, from cells of slightly less and more volume with the shape and atoms relaxed, at 0 K", "program": "dft", "known_error": "In our tests of r²SCAN on nine mostly stiff crystals without moments, the gap's dE/d ln V was on average 1.0 eV from the measured one and its dE/dP 7 meV per GPa, though a soft crystal's error per GPa can be many times that."}, "notes": ["The remaining notes are on the crystal's structure and ground state.", "The gap in r²SCAN+rVV10 is typically 20 to 30% too narrow, by our tests."], "caution": "Some of these results are doubtful; see the notes after them.", "values": {"gap_slope_with_pressure_meV_per_GPa": null, "gap_slope_with_log_volume_eV": null, "least_direct_gap_slope_with_log_volume_eV": null, "hydrostatic_bulk_modulus_GPa": null}, "structure": {"cell": {"a": 7.484, "b": 18.715, "c": 7.069, "beta": 97.98}, "sites": [["N", "4a", 0, 0.0646, 0], ["N", "4a", 0.2307, 0.3833, 0.4412], ["H", "4a", 0.0196, 0.0915, 0.5027], ["H", "4a", 0.1366, 0.0635, 0.0307], ["H", "4a", 0.1845, 0.1908, 0.3384], ["H", "4a", 0.2376, 0.2587, 0.2285], ["H", "4a", 0.2458, 0.2007, 0.7341], ["H", "4a", 0.3341, 0.1384, 0.6277], ["H", "4a", 0.4224, 0.0311, 0.8463], ["H", "4a", 0.4727, 0.3223, 0.5066], ["Mg", "4a", 0.0179, 0.3077, 0.4787], ["C", "4a", 0.0521, 0.5046, 0.8759], ["C", "4a", 0.0678, 0.4312, 0.86], ["C", "4a", 0.2087, 0.4562, 0.4254], ["C", "4a", 0.2354, 0.3961, 0.9069], ["C", "4a", 0.2509, 0.3166, 0.8896], ["C", "4a", 0.377, 0.4906, 0.4653], ["C", "4a", 0.3919, 0.4354, 0.9657], ["C", "4a", 0.3944, 0.106, 0.2915], ["C", "4a", 0.4064, 0.3735, 0.4839], ["O", "4a", 0.1583, 0.2419, 0.317], ["O", "4a", 0.1522, 0.285, 0.7545], ["O", "4a", 0.2794, 0.1105, 0.4049], ["O", "4a", 0.3335, 0.1613, 0.7525], ["O", "4a", 0.3631, 0.1263, 0.1203], ["O", "4a", 0.3635, 0.2842, 1.0098]], "relaxed_in": "r²SCAN+rVV10", "starting_structure": "a measured one from the Crystallography Open Database"}, "ground_state": {"method": "r²SCAN+rVV10", "program": "dft", "energy_above_hull_meV_per_atom": 147, "band_gap_eV": 3.71, "magnetic_order": "none"}, "notes_on_the_results": {"notes": ["Under pressure the structure rearranges, with atoms moving by up to 0.15 Å, so the numbers that follow may be far off, and don't count as results. With 2% less and more volume (steps of 0.02 in ln V), and the shape and atoms relaxed, the pressure changes by +0.29 and −0.33 GPa, which is a bulk modulus of 15.3 GPa. Each 1% of volume changes a by −0.16%, b by 0.31% and c by 0.94%, and the angles too. The r²SCAN+rVV10 gap changes by −70 meV when squeezed and by +68 meV when stretched, so dE/d ln V is 3.43 eV and dE/dP is −223.7 meV per GPa. The least direct gap changes by −55 meV when squeezed and by +53 meV when stretched, so its dE/d ln V is 2.70 eV and its dE/dP is −176.0 meV per GPa."]}, "run_times": {"this_property": ["r²SCAN+rVV10 relaxation in a fixed cell, 9 runs (52 atoms, 90 k-points): from 61 s (4 steps) to 2.1 min (10 steps) on 16 vCPUs (AMD EPYC), summing to 14 min.", "r²SCAN+rVV10 single point with band energies, 3 runs (52 atoms, 24 k-points): from 18 s to 22 s (both of those: bands at 32 k-points) on 16 vCPUs (AMD EPYC), summing to 61 s.", "Together these used 3.9 vCPU-hours."]}}